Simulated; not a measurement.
{"formula": "BaLa2(TeO6)(O2)", "space_group": "P-1", "property": "band gap", "method": {"name": "HSE06, without phonons or spin–orbit coupling, but for the values that name the coupling", "program": "dft"}, "notes": ["The change that spin–orbit coupling makes to the gap is from HSE06 made self-consistent with it.", "Coordinates of k are in the reciprocal axes of the conventional cell."], "structure": {"cell": {"a": 5.724, "b": 5.876, "c": 7.22, "alpha": 74.22, "beta": 79.75, "gamma": 70.42}, "sites": [["Ba", "1a", 0, 0, 0], ["La", "2i", 0.4156, 0.3387, 0.3326], ["Te", "1b", 0, 0, 0.5], ["O", "2i", 0.1122, 0.1874, 0.2605], ["O", "2i", 0.2365, 0.0642, 0.6272], ["O", "2i", 0.2605, 0.7016, 0.4555], ["O", "2i", 0.4066, 0.6195, 0.008]], "relaxed_in": "r²SCAN", "starting_structure": "a calculated one from the Alexandria database"}, "values": {"band_gap_eV": 4.26, "gap_type": "indirect", "valence_top_at": "zone-boundary point k = (0, 0.5, 0.5)", "conduction_bottom_at": "Γ", "least_direct_gap_eV": 4.46, "least_direct_gap_at": "Γ", "band_gap_with_spin_orbit_eV": 4.27, "least_direct_gap_with_spin_orbit_eV": 4.46}, "ground_state": {"method": "r²SCAN", "program": "dft", "energy_above_hull_meV_per_atom": 118, "band_gap_eV": 3.1, "band_gap_with_spin_orbit_eV": 3.11, "magnetic_order": "none"}, "notes_on_the_results": {"on_the_method": {"known_error": "In our tests on crystals other than halides to which it gave 4 to 6 eV, HSE06 missed 14 measured band gaps by 0.4 eV on average, nearly always too narrow, and 28 edges of absorption by as much, either way."}}, "run_times": {"this_property": ["HSE06 single point with band energies, 2 runs (12 atoms): 11 s (18 k-points, bands at 1 k-point) and 18 s (24 k-points, bands at 4 k-points) on 16 vCPUs (AMD EPYC).", "HSE06+SOC single point with band energies (12 atoms, 18 k-points, bands at 1 k-point): 93 s on 16 vCPUs (AMD EPYC).", "Together these used 33 vCPU-minutes."]}}